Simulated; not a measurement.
{"material": "amorphous Hf₅₂Nb₂₃Al₁₄La₁₁ oxide", "nominal_atomic_percent": {"Al": 4.68, "Hf": 17.39, "La": 3.68, "Nb": 7.69, "O": 66.56}, "how_its_cells_were_made": "The learned potential PET-MAD-S 1.6 cooled 6 melts of about 100 atoms (starting temperature 4100 to 4400 K) at 91 to 97 K/ps, with its pressure corrected to DFT's, to 45% of their starting temperature, and then to 300 K in a few ps. VASP, in r²SCAN+rVV10 without spin, then relaxed each glass's atoms and volume at 0 K. Springs kept the hot anions from pairing. So fast a quench leaves more disorder than a real glass has, and the composition may really crystallise or unmix.", "cells": 6, "density": {"method": "The volume that VASP's r²SCAN+rVV10 gave after the learned potential's quench.", "known_error": "It was 4% from the measured density (root mean square) in 45 oxide glasses and dense films.", "g_per_cm3": 7.15}, "thermal_conductivity": {"method": "Calculated by the harmonic theory of Allen and Feldman, in r²SCAN+rVV10 without spin, by our plane-wave PAW DFT code. That relaxed each cell's atoms again at its volume, to 0.003 eV/Å, and found its force constants by perturbation theory, at 500 eV and Γ. They were interpolated to 4×4×4 wavevectors, with the long-ranged forces of the Born charges. A mode's diffusivity sums its couplings to the others by the heat flux, and we gave that sum's delta function a Gaussian's standard deviation of 1.1 to 1.2 meV, which is four spacings of the lower half of the modes. The modes have Bose–Einstein statistics, and the structure is frozen at every temperature. Anharmonicity, the long free paths of sound waves, any electrons' heat and a film's interfaces are left out.", "known_error": "It usually reads low, and it failed its check on films. For about 55 bulk oxide glasses at room temperature, it gave a median 0.8 of the measured value, and 0.65 to 1.1 for eight in ten. About a quarter of those were measured as diffusivities, which we multiplied by our own heat capacities. For 19 oxide and nitride films the median was 0.8 too, but that range was 0.5 to 1.6, and it predicted the changes between one laboratory's films no better than assuming none. In–Zn and In–Ga–Zn oxides read 0.45 to 0.75, and no oxide of Hf or Zr could be checked. Other temperatures are nearly unchecked, and the cold values can be much lower still, as Si₃N₄'s was at 100 K.", "numerical_tests": "In tests on three to fourteen oxide cells each, other k-points, a higher cutoff or HSE06 moved the value at 300 K by under 2%. Twice the atoms moved Al₂O₃'s by 2%, and SiO₂'s by −1 ± 8%. VASP's force constants, with our own sum, agreed within 3% in two cells.", "at_300_k_w_per_m_k": 0.789, "its_standard_error_over_the_cells": 0.01, "by_cell_at_300_k_w_per_m_k": {"1": 0.738, "2": 0.768, "3": 0.799, "4": 0.791, "5": 0.81, "6": 0.828}, "thermal_diffusivity_at_300_k_mm2_per_s": 0.327, "by_temperature_w_per_m_k": {"100 K": 0.379, "150 K": 0.528, "200 K": 0.642, "250 K": 0.727, "300 K": 0.789, "400 K": 0.868, "500 K": 0.913, "600 K": 0.94}}, "minimum_thermal_conductivity": {"method": "Cahill and Pohl's formula, for comparison, with the speeds of sound from Voigt's averages of VASP's r²SCAN+rVV10 elastic constants. For those a learned potential proposed how the ions follow a strain.", "known_error": "For about 75 oxides and nitrides, the value at 300 K was a median 1.0 times the measured one, and 0.7 to 1.6 for eight in ten. Such cells' Young's moduli average about a fifth under the measured ones, so the speeds are probably a tenth low.", "longitudinal_and_transverse_speeds_km_per_s": [4.97, 2.54], "at_300_k_w_per_m_k": 0.92, "at_high_temperature_w_per_m_k": 1.0}, "thermodynamics": {"method": "Our harmonic sums over the same r²SCAN+rVV10 modes of our DFT code, at constant volume.", "known_error": "They weren't checked against measurements. They leave out anharmonicity, expansion, the glass transition and the configurational entropy.", "heat_capacity_j_per_g_k": {"100 K": 0.14, "150 K": 0.209, "200 K": 0.264, "250 K": 0.306, "300 K": 0.337, "400 K": 0.377, "500 K": 0.4, "600 K": 0.414}, "vibrational_entropy_at_300_k_j_per_k_and_mole_of_atoms": 19.7, "zero_point_energy_mev_per_atom": 70.0}, "vibrations": {"method": "Our sums over the same harmonic r²SCAN+rVV10 modes and Allen–Feldman diffusivities of our DFT code, with the cells pooled. A participation ratio is 1 where all atoms share a mode's energy equally.", "known_error": "They weren't checked against measurements. In four cells of various glasses, VASP's wavenumbers agreed within about 5 cm⁻¹ (root mean square). So small a cell describes the lowest band poorly, and overstates a localised mode's participation ratio.", "columns": ["per cent of the modes", "their mean diffusivity in mm²/s", "per cent of the conductivity at 300 K", "their mean participation ratio at Γ", "per cent of the infrared intensity at Γ, by the Born charges of every cell"], "by_wavenumber_per_cm": {"0 to 50": [1.9, 0.736, 5.9, 0.15, 0.1], "50 to 100": [7.7, 0.472, 14.7, 0.21, 1.0], "100 to 150": [9.4, 0.374, 14.0, 0.27, 2.2], "150 to 200": [8.6, 0.318, 10.5, 0.35, 3.7], "200 to 250": [8.0, 0.269, 8.0, 0.39, 5.0], "250 to 300": [7.4, 0.277, 7.3, 0.39, 9.5], "300 to 350": [7.3, 0.287, 7.0, 0.37, 11.6], "350 to 400": [7.0, 0.297, 6.5, 0.37, 9.8], "400 to 450": [6.7, 0.289, 5.7, 0.34, 11.1], "450 to 500": [6.8, 0.276, 5.1, 0.32, 8.7], "500 to 550": [6.1, 0.281, 4.3, 0.3, 8.0], "550 to 600": [4.8, 0.286, 3.1, 0.27, 7.1], "600 to 650": [4.0, 0.311, 2.5, 0.26, 6.6], "650 to 700": [3.3, 0.307, 1.9, 0.27, 4.7], "700 to 750": [3.2, 0.275, 1.5, 0.24, 3.4], "750 to 800": [3.3, 0.239, 1.1, 0.21, 3.1], "800 to 850": [2.2, 0.214, 0.6, 0.15, 1.9], "850 to 900": [1.5, 0.158, 0.3, 0.09, 1.6], "900 to 950": [0.6, 0.046, 0.0, 0.04, 0.8], "950 to 1000": [0.1, 0.016, 0.0, 0.02, 0.2]}}, "dielectric_response": {"method": "Perturbation theory in r²SCAN+rVV10 by our DFT code, on a shifted 2×2×2 mesh, with the ions' part from the harmonic modes at Γ. One soft mode can dominate that part in a cell, so these are medians over every cell.", "known_error": "These weren't themselves checked against measurements. In 356 oxide cells both constants were a median 2% above those of a method in VASP, whose static constant erred by about 25% against measured oxides. That one was 1.6 to 1.8 times too high for five of nine films with much La or Zr, and only 0.4 to 0.6 of the four highest measured constants, those of Nb₂O₅, SrTa₂O₆, LaLuO₃ and a bismuth borate.", "electronic_dielectric_constant": 4.26, "static_dielectric_constant": 21.0, "mean_born_charges_e": {"Al": 3.13, "Hf": 4.98, "La": 4.38, "Nb": 5.67, "O": -2.42}}, "run_times": ["r²SCAN+rVV10 relaxation, perturbation theory with a field and Allen–Feldman sums in our DFT code, 6 runs (98 to 102 atoms): 582 to 837 s each on 16 vCPUs (AMD EPYC)."]}